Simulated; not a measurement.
{"formula": "Ca4Sb2Te", "space_group": "I-42d", "property": "Seebeck coefficient against doping and temperature", "of": {"carriers": "holes"}, "method": {"name": "Boltzmann equation at a constant relaxation time, on HSE06's bands with spin–orbit coupling, as our own script fitted them to its levels and r²SCAN's", "program": "The DFT code and BoltzTraP2 26.3.1", "known_error": "In our only tests with gaps over 1 eV in r²SCAN, on three oxides and TiCoSb, whose gaps reach 2.2 eV, it fell short of all 14 measured coefficients, typically by a third."}, "notes": ["BoltzTraP2 interpolated the bands from 173 k-points that symmetry leaves distinct, and misses further points near the edges by about 3 meV.", "Each mass is that of one parabolic band with as many holes and the same conductivity or Seebeck coefficient.", "The values without an axis are for grains of all orientations side by side.", "While one sign of carrier conducts, the coefficient depends on how the relaxation time changes with energy, and not on its length. The second set of values has scattering in proportion to the density of states, which in doped crystals missed measurements by more, nearly always falling short, and sometimes had the wrong sign.", "Doping only moves the Fermi level in the static crystal's bands, which is crude at 10²¹ per cm³. Phonon drag and polarons are left out, and whether the crystal can be so doped or so heated isn't calculated.", "The remaining notes are on the crystal's structure and ground state.", "The gap in r²SCAN+rVV10 is typically 20 to 30% too narrow, by our tests.", "With spin–orbit coupling a gap in r²SCAN+rVV10 is usually too narrow, so it needn't be nearer the real one than the gap without."], "caution": "Some of these results are doubtful; see the notes after them.", "values": {"net_doping_per_cm3": [1e+18, 1e+19, 1e+20, 1e+21], "seebeck_coefficient_microvolt_per_K": {"300 K": [355, 182, 77, 20], "600 K": [485, 294, 139, 39], "900 K": [559, 363, 187, 57]}, "seebeck_coefficient_with_scattering_by_density_of_states_microvolt_per_K": {"300 K": [275, 104, 29, -15], "600 K": [387, 198, 63, -22], "900 K": [458, 265, 99, -18]}, "seebeck_coefficient_by_axis_microvolt_per_K": {"a": {"300 K": [349, 175, 74, 19], "600 K": [477, 287, 135, 38], "900 K": [553, 358, 183, 57]}, "c": {"300 K": [378, 204, 84, 21], "600 K": [507, 315, 147, 39], "900 K": [574, 377, 194, 57]}}, "conductivity_over_relaxation_time_1e18_per_ohm_m_s": {"300 K": [0.078, 0.71, 5.7, 31], "600 K": [0.063, 0.61, 5.3, 29], "900 K": [0.053, 0.52, 4.7, 26]}, "conductivity_over_relaxation_time_by_axis_1e18_per_ohm_m_s": {"a": {"300 K": [0.091, 0.82, 6.0, 31], "600 K": [0.069, 0.67, 5.6, 30], "900 K": [0.056, 0.55, 4.9, 27]}, "c": {"300 K": [0.05, 0.49, 5.1, 30], "600 K": [0.049, 0.49, 4.7, 28], "900 K": [0.045, 0.45, 4.2, 25]}}, "undoped_seebeck_coefficient_microvolt_per_K": {"900 K": 514}, "undoped_seebeck_coefficient_with_scattering_by_density_of_states_microvolt_per_K": {"900 K": 881}, "undoped_seebeck_coefficient_by_axis_microvolt_per_K": {"a": {"900 K": 548}, "c": {"900 K": 433}}, "undoped_conductivity_over_relaxation_time_1e18_per_ohm_m_s": {"900 K": 0.00038}, "undoped_conductivity_over_relaxation_time_by_axis_1e18_per_ohm_m_s": {"a": {"900 K": 0.0004}, "c": {"900 K": 0.00034}}, "undoped_carriers_of_each_sign_per_cm3": {"900 K": 5700000000000000.0}, "fermi_level_below_the_valence_band_top_eV": {"300 K": [-0.04, 0.03, 0.17, 0.47], "600 K": [-0.15, -0.02, 0.14, 0.45], "900 K": [-0.29, -0.11, 0.1, 0.42]}, "conductivity_mass_in_electron_masses": {"300 K": [0.36, 0.4, 0.49, 0.91], "600 K": [0.45, 0.46, 0.53, 0.97], "900 K": [0.54, 0.54, 0.61, 1.1]}, "seebeck_mass_in_electron_masses": {"300 K": [0.34, 0.38, 0.57, 0.65], "600 K": [0.47, 0.49, 0.59, 0.65], "900 K": [0.55, 0.56, 0.61, 0.64]}, "highest_power_factor_over_relaxation_time_1e10_W_per_m_K2_s": {"300 K": 3.4, "600 K": 10, "900 K": 17}, "doping_at_that_power_factor_per_cm3": {"300 K": 8e+19, "600 K": 1e+20, "900 K": 2e+20}, "seebeck_coefficient_at_that_power_factor_microvolt_per_K": {"300 K": 85, "600 K": 122, "900 K": 147}, "with_a_coefficient_of_at_least_100_microvolt_per_K": {"highest_power_factor_over_relaxation_time_1e10_W_per_m_K2_s": {"300 K": 3.3}, "doping_at_that_power_factor_per_cm3": {"300 K": 5e+19}, "seebeck_coefficient_at_that_power_factor_microvolt_per_K": {"300 K": 100}}, "gap_of_these_bands_eV": 1.66}, "structure": {"cell": {"a": 9.439, "c": 9.434}, "sites": [["Ca", "16e", 0.0753, 0.1745, 0.3075], ["Sb", "8d", 0.3686, 0.25, 0.125], ["Te", "4a", 0, 0, 0]], "relaxed_in": "r²SCAN+rVV10", "starting_structure": "a calculated one from the Alexandria database"}, "ground_state": {"method": "r²SCAN+rVV10", "program": "dft", "energy_above_hull_meV_per_atom": 0, "magnetic_order": "none"}, "notes_on_the_results": {"notes": ["The bands are r²SCAN's, corrected by a fit to HSE06's own levels at 46 k-points. Near the edges the fit misses a point that is left out of it by about 6 meV, on average.", "The bands have a gap of 1.66 eV, against a gap of 1.41 eV in r²SCAN with spin–orbit coupling.", "Within 0.3 eV of their top, the valence bands have maxima at Γ (one valley) and at Γ (one valley, 0.10 eV lower).", "The undoped values hang on the gap, and the coefficient above all on the assumption that electrons and holes have the same relaxation time. At 900 K they hold only for a perfect crystal, since a real one's defects can outnumber so few carriers. At 900 K the coefficient can be tens of μV/K off, since the sums count no state over 18 kT from the Fermi level. At 300 and 600 K the gap is too wide for the sums to give them.", "The highest power factor is sought among the dopings of 10¹⁷ to 10²¹ per cm³ that give the coefficient the carriers' own sign, and leave the Fermi level within 0.5 eV of the gap. At 300 K its coefficient is under 100 μV/K in size, so the carriers' own conduction of heat would leave a poor thermoelectric."]}, "run_times": {"this_property": ["r²SCAN single point, 2 runs (14 atoms): 10 s (3×3×3 k-mesh) and 27 s (5×5×5 k-mesh) on 4 vCPUs (Intel Xeon 6975P-C).", "r²SCAN single point with band energies (14 atoms, 3×3×3 k-mesh, bands at 42 k-points): 25 s on 4 vCPUs (AMD EPYC 9R45).", "r²SCAN single point with band energies (14 atoms, 3×3×3 k-mesh, bands at 16 k-points): 3 s on one H100 GPU.", "r²SCAN+SOC single point with band energies, 7 runs (14 atoms, 3×3×3 k-mesh): from 15 s (bands at 4 k-points) to 81 s (bands at 55 k-points) on 16 vCPUs, summing to 6.2 min.", "Gaussian-process model of a hybrid's correction to the bands, 4 runs: 2 to 4 s each on 4 vCPUs, summing to 11 s.", "HSE06+SOC single point with band energies, 3 runs (14 atoms, 2×2×2 k-mesh, light settings): from 92 s (bands at 12 k-points) to 3.9 min (bands at 18 k-points) on 32 vCPUs, summing to 7.3 min.", "BoltzTraP2, band interpolation and Boltzmann transport (14 atoms, 24 bands, 173 irreducible k-points): 6 s on 4 vCPUs (Intel Xeon).", "BoltzTraP2, band interpolation and search for valleys (14 atoms, 24 bands, 173 irreducible k-points): 3 s on 4 vCPUs (Intel Xeon).", "Together these used 5.6 vCPU-hours and 3 s of an H100."]}}